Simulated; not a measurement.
{"formula": "TlTaOBr2Cl2", "space_group": "C2", "property": "refractive index and optical absorption", "method": {"name": "r²SCAN+rVV10 by independent particles, moved to HSE06's gap, without excitons, local fields, phonons or spin–orbit coupling", "program": "dft", "known_error": "In our tests on 54 crystals with direct gaps over 1.2 eV, it missed the refractive index measured below the gap by 3% on average, while Abbe numbers were about a quarter too high, and absorption near the edge was often only half the measured."}, "notes": ["Local fields would lower the index and the absorption most for light polarised perpendicular to its layers. In our tests on four layered semiconductors, that index less the one within the layers was 0.2 to 0.6 too high, so a large birefringence may be half the real one, and a small one many times too small or of the wrong sign. If p, d or f levels of Tl form a band edge, spin–orbit coupling mixes them, which can brighten a weak or forbidden transition, though not one that parity forbids, and can shrink the spread between polarisations.", "The onsets share the error of HSE06's gap. In our tests on 25 oxides of early transition metals to which it gave 2 to 4 eV, HSE06 missed the measured gap, mostly an edge of absorption, by 0.4 eV on average, and was usually too wide.", "In our tests on five halides of Tl or Pb, HSE06's gap with the coupling was 0.4 to 1.0 eV narrower than the measured one.", "Coordinates of k are in the reciprocal axes of the conventional cell.", "The remaining notes are on the crystal's structure and ground state.", "The gap of a halide in r²SCAN+rVV10 is typically 25 to 35% too narrow, by our tests."], "caution": "Some of these results are doubtful; see the notes after them.", "values": {"refractive_index_at_long_wavelengths": 2.2, "electronic_permittivity": 4.85, "refractive_index_at_589_nm": 2.33, "refractive_index_at_589_nm_by_polarisation": {"along b": 2.26, "at 3° from a": 2.27, "nearly perpendicular to the ab plane": 2.46}, "birefringence_at_long_wavelengths": 0.146, "birefringence_at_589_nm": 0.208, "abbe_number": 11, "onset_of_direct_absorption_at_1_per_μm_eV": 3.18, "onset_above_band_gap_eV": 0.46, "onset_of_direct_absorption_at_10_per_μm_eV": 3.37, "direct_absorption_at_589_nm_per_μm": 0, "efficiency_of_an_ideal_solar_cell_0.5_μm_thick_by_direct_absorption_percent": 2.5}, "structure": {"cell": {"a": 12.579, "b": 3.881, "c": 7.606, "beta": 107.85}, "sites": [["Tl", "2a", 0, 0, 0], ["Ta", "2b", 0, 0.4719, 0.5], ["O", "2b", 0, 0.9982, 0.5], ["Br", "4c", 0.1542, 0.5055, 0.8091], ["Cl", "4c", 0.136, 0.5064, 0.3412]], "relaxed_in": "r²SCAN+rVV10", "starting_structure": "a calculated one from the Open Quantum Materials Database"}, "ground_state": {"method": "r²SCAN+rVV10", "program": "dft", "energy_above_hull_meV_per_atom": 0, "magnetic_order": "none"}, "notes_on_the_results": {"notes": ["Every transition is moved up by 0.63 eV, which makes the least direct gap 3.16 eV, as in HSE06. The band gap in HSE06 is 2.71 eV, and without phonons nothing is absorbed between the two.", "The transition across r²SCAN+rVV10's least direct gap, at the zone-boundary point k = (0, 0, 0.5), is weak: its Kane energy 2|p|²/m is 0.96 eV, as a mean over polarisations. The first transition at that point whose mean Kane energy is 1 eV or more lies 0.88 eV higher.", "Some polarisation reaches 1 per μm at 3.16 eV, and at 3.48 eV all of them do, a spread of 0.32 eV. The first polarisation lies nearly perpendicular to the ab plane and the last at 7° from a, 90° apart.", "Up to 10 eV, the mean ε₂, smoothed by 0.1 eV, has peaks of 4.9 at 4.2 eV and 7.4 at 7.0 eV.", "Sunlight (AM1.5G) offers 3.9 mA/cm² above the band gap of 2.71 eV, of which a film 500 nm thick on a mirror, with no reflection at its front, absorbs 1.1 by direct transitions. With only the radiative loss of a perfect absorber with that gap, a film's efficiency would be 2.5%. With so indirect a gap a real film also absorbs with a phonon's help, as silicon does, and could be far more efficient.", "Spin–orbit coupling, which is left out, narrows the least direct gap by 0.11 eV, and may move the onsets by as much."]}, "run_times": {"this_property": ["HSE06 single point with band energies (7 atoms, 60 k-points, bands at 3 k-points): 24 s on 16 vCPUs (Intel Xeon).", "r²SCAN+rVV10 single point with independent-particle optics (7 atoms, 108 k-points, 68 bands, k·p interpolation between the k-points): 29 s on 4 vCPUs (AMD EPYC).", "r²SCAN+rVV10 single point with independent-particle optics (7 atoms, 108 k-points, 1 k-point for the optics, 20 empty bands): 22 s on 4 vCPUs (AMD EPYC).", "Together these used 9.8 vCPU-minutes."]}}